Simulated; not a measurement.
{"formula": "InBF4", "space_group": "Pmn2_1", "property": "piezoelectric response", "method": {"name": "r²SCAN, from the Berry phases and stresses of strained cells, the Born charges and the vibrations at Γ, at 0 K", "program": "dft", "known_error": "In our tests of r²SCAN on three crystals like wurtzite, d₃₃ was 2 to 20% from the measured one, and a soft crystal's coefficients, or those whose electrons' and atoms' parts largely cancel, can be much further off."}, "notes": ["The remaining notes are on the crystal's structure and ground state.", "The gap of a halide in r²SCAN is typically 25 to 35% too narrow, by our tests."], "caution": "The crystal's structure or ground state is in some doubt; see the notes after the results.", "structure": {"cell": {"a": 7.422, "b": 4.93, "c": 5.549}, "sites": [["In", "2a", 0, 0.2851, 0], ["B", "2a", 0, 0.7568, 0.5025], ["F", "2a", 0, 0.4744, 0.5361], ["F", "2a", 0, 0.8783, 0.7328], ["F", "4b", 0.1533, 0.8361, 0.3737]], "relaxed_in": "r²SCAN", "starting_structure": "a calculated one from the Alexandria database"}, "values": {"largest_longitudinal_e_C_per_m2": null, "largest_longitudinal_d_pC_per_N": null, "largest_shear_d_pC_per_N": null, "size_of_hydrostatic_d_pC_per_N": null, "largest_longitudinal_g_mV_m_per_N": null, "largest_thickness_coupling_k2_percent": null, "largest_shear_thickness_coupling_k2_percent": null, "largest_clamped_film_e31f_C_per_m2": null, "largest_harvesting_figure_GPa": null, "e_C_per_m2": null, "d_pC_per_N": null}, "ground_state": {"method": "r²SCAN", "program": "dft", "energy_above_hull_meV_per_atom": 16, "magnetic_order": "none"}, "notes_on_the_results": {"notes": ["No reliable coefficients were found. The lowest vibration at Γ has a frequency of 25i cm⁻¹, which is within its error of zero, so the calculation can't tell whether the crystal would distort. That vibration's kinetic energy is 99% F.", "The remaining notes are on the crystal's structure and ground state.", "The crystal's relaxation moved far from the starting structure.", "The crystal lies 16 meV per atom above another structure of this formula, a measured one (COD 1511123) in space group Pnma."]}, "run_times": {"this_property": ["r²SCAN DFPT Γ-point phonons, permittivity and Born charges with their ground state (12 atoms, 54 k-points, further k-points of its own for the field's response): 35 s on 16 vCPUs (Intel Xeon)."]}}